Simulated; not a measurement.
{"formula": "MnSn2Te3", "space_group": "Pnma", "property": "orbital make-up of the electronic states", "method": {"name": "r²SCAN+rVV10, with Löwdin's projections of the states", "program": "our DFT code", "known_error": "In our tests on 61 crystals, our DFT code and VASP agreed within 0.05 eV on a centre and 1 point on a share nine times in ten, but another choice of orbitals often changes a share by 10 to 60% of itself, and typically moves a centre by 0.1 eV, or by 0.3 for an early metal's d and 0.7 for a metal's p."}, "notes": ["Our DFT code projects the states on free atoms' orbitals, made orthogonal by Löwdin's method, and our own script averages over energy, so counts and shares are approximate.", "A shell's centre is the mean energy of the middle 80% of its filled states, over all its element's atoms, and its marks are the means around their 10% and 90% points. Its count includes its share of the bonds, so a formally empty shell has one too.", "Energies are from the valence-band top, and states are counted down to −12 eV, or −17 for Sn 5s, Sn 5p, Te 5s and Te 5p. A shell may have gaps between its marks, so its centre is a mean and needn't be a level. Weight in a distant band can pull a mark far out, and the centre too.", "The shares of the highest filled and the lowest empty state are means over any states that are degenerate with them. Those within 0.3 eV can differ, since a flatter band nearby can outweigh that state.", "The rest of the states lies in shells that aren't named, such as most elements' outer s, or in no orbital, as between the atoms. Most metals' empty p shells aren't projected on, so their neighbours' counts and shares take in part of that weight.", "These states are calculated without spin–orbit coupling, which would split Sn 5p and Te 5p.", "The remaining notes are on the crystal's structure and ground state.", "Without a U, the gap in r²SCAN+rVV10 of a compound with moments on an open d shell can be several times too narrow.", "r²SCAN+rVV10 can choose the wrong magnetic order, or give one to a crystal that really has none."], "structure": {"cell": {"a": 9.376, "b": 4.346, "c": 18.856}, "sites": [["Mn", "4c", 0.1422, 0.25, 0.1431], ["Sn", "4c", 0.0842, 0.25, 0.7493], ["Sn", "4c", 0.2221, 0.25, 0.4871], ["Te", "4c", 0.0007, 0.25, 0.9058], ["Te", "4c", 0.2061, 0.25, 0.283], ["Te", "4c", 0.3997, 0.25, 0.0764]], "relaxed_in": "r²SCAN+rVV10", "starting_structure": "a calculated one from the Alexandria database"}, "values": {"filled_shells": {"Mn 3d": {"electrons_per_atom": 5.4, "centre_eV": -3.62, "lower_mark_eV": -4.4, "upper_mark_eV": -1.7}, "Sn 5s": {"electrons_per_atom": 1.9, "centre_eV": -6.37, "lower_mark_eV": -9.3, "upper_mark_eV": -1.5}, "Sn 5p": {"electrons_per_atom": 2.0, "centre_eV": null, "lower_mark_eV": null, "upper_mark_eV": -1.3}, "Te 5s": {"electrons_per_atom": 1.8, "centre_eV": -11.42, "lower_mark_eV": -12.2, "upper_mark_eV": -7.8}, "Te 5p": {"electrons_per_atom": 4.5, "centre_eV": -2.82, "lower_mark_eV": -5.6, "upper_mark_eV": -1.1}}, "shares_within_0.3_eV_of_the_valence_band_top_percent": {"Te 5p": 61, "Sn 5s": 19, "Sn 5p": 12, "Mn 3d": 4, "Te 5s": 1, "the rest": 3}, "shares_within_0.3_eV_of_the_conduction_band_bottom_percent": {"Sn 5p": 57, "Mn 3d": 23, "Te 5p": 9, "Te 5s": 4, "Sn 5s": 1, "the rest": 7}, "shares_of_the_highest_filled_state_percent": {"Te 5p": 67, "Sn 5s": 20, "Sn 5p": 6, "Mn 3d": 3, "the rest": 3}, "shares_of_the_lowest_empty_state_percent": {"Sn 5p": 59, "Mn 3d": 24, "Te 5p": 5, "Te 5s": 3, "the rest": 8}}, "ground_state": {"method": "r²SCAN+rVV10", "program": "our DFT code", "energy_above_hull_meV_per_atom": 82, "magnetic_order": "antiferromagnetic"}, "notes_on_the_results": {"notes": ["Part of Sn 5p lies far down, among the s bands, which pull its lower mark down to −10.1 eV, and can pull its centre too, which comes out at −3.64 eV, so neither is given as a value."]}, "run_times": {"this_property": ["Our DFT code, r²SCAN+rVV10 single point with density of states (48 atoms, 36 k-points, 126-point k-mesh for the density of states, spin-polarised): 17 min on 16 vCPUs (AMD EPYC)."]}}